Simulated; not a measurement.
{"material": "amorphous SiO₂/largely crystalline HfO₂ with an oxide layer of 75% Ca and 25% La", "family": "dipole layers between amorphous silica and largely crystalline hafnia", "design": {"dopant": "La", "codopant": "Ca", "share": 75}, "added_cations_1e14_per_cm2": {"Ca": 5.44, "La": 1.81}, "method": "Learned potentials made this structure. NEP89 quenched the two films, and PET-MAD relaxed them, and then, with every mass set to 25 u, melted the middle of the stack at 5000 K, held it at 3200 K for 4.5 ps, cooled it to 1400 K in 9 ps and then to 100 K, and relaxed it. r²SCAN at 500 eV (PAW, Γ point, dipole correction) then relaxed it for up to 12 steps, towards 0.12 eV/Å. Atoms tagged 0 stayed where the potentials put them, and those tagged 2 moved as one body. The undoped stacks' and crystalline oxides' values were calculated beforehand in the DFT code, with the same PAW files. A threshold shift is the vacuum step of a blank, which is the same stack with a layer of HfO₂, less this stack's.", "check_against_measurements": "This method missed its check: for six elements, differences between mean shifts were 0.32 V off, where 0.25 was allowed and predicting no change gives 0.44. That supports a large change's direction, and not its size. The other quantities are unchecked. No measured shift was compared for Ca.", "limits": "There is no silicon channel, gate metal or fixed charge, and the layer was put at the interface by hand. The potentials have no explicit long-range electrostatics. PET-MAD's energies favour large dipoles more than r²SCAN's do, so it probably exaggerates differences between layers. The slab's free faces can set its gap. The melt's height is fixed by an assumed volume for each oxide, which the added thickness mostly repeats.", "note": "This is one small glass. Its step scatters from glass to glass by 0.6 to 1.2 V, depending on the layer, so only the mean of many is a prediction. A state's shares are as the DFT code divides it among the atoms, and another division would give other shares.", "zero_of_the_shifts": "The blank only adds HfO₂ to HfO₂, which should shift nothing, yet its vacuum step lies 0.26 ± 0.05 V from that of the stack with no layer, for an unknown cause. So the zero of these shifts is unsure by about that much, and those from the blank were mostly more negative than the measured ones.", "threshold_shift_of_all_cells_V": {"mean": -0.811, "standard_error": 0.077, "cells": 128, "mean_from_the_stack_with_no_layer": -0.547}, "r2SCAN": {"vacuum_step_hafnia_less_silica_eV": -2.477, "slab_gap_eV": 2.592, "highest_filled_state_shares": {"O": 0.93, "Si": 0.07, "Hf": 0.0, "La": 0.0, "Ca": 0.0}, "lowest_empty_state_shares": {"O": 0.5, "Si": 0.01, "Hf": 0.25, "La": 0.17, "Ca": 0.07}, "threshold_shift_V": 0.652, "largest_force_left_eV_per_angstrom": 0.112, "dopants": {"Ca": {"effective_coordination_number": 4.21, "oxygen_bond_angstrom": 2.316, "share_of_its_oxygens_on_Si": 0.71, "share_of_its_oxygens_on_Hf": 0.29}, "La": {"effective_coordination_number": 4.72, "oxygen_bond_angstrom": 2.4, "share_of_its_oxygens_on_Si": 0.7, "share_of_its_oxygens_on_Hf": 0.4}}, "Si_O_Si_bridges": 40, "oxygens_on_one_Si": 16, "O_O_bonds": 0}, "structure_from_the_learned_potentials": {"cell_angstrom": [10.5, 10.5, 29.0], "elements": "O Si O O O O O O Si Si O O O Si O O O Si O O Si O O O Si Si O Si Si Si Si O O O O O O Si Si O Si O Si O O O O O Si Si O O O Si O O O Si O O Si O Si O O Si Si O O O O O Hf O O O Hf O O O O O O O O O Hf O Hf O O O O O O O Hf O O O O O Hf O Hf O O O Hf O Hf Hf Hf O O O Hf O Hf Hf O O O Hf Hf O Hf O Hf O O Hf O O O Hf O Hf Hf Hf O Hf O O O O O La O O Ca Ca O La O O O Ca Ca Ca Ca", "tags": "11000011000111110101000110110001100010001001010111000100100101010110100021211122221122221212212211122111121222221212111121122122212211111212211111111111111111111", "positions_angstrom": [[7.505, 4.4, 11.956], [0.839, 1.135, 9.479], [7.84, 9.416, 5.804], [8.157, 5.403, 7.593], [1.144, 0.239, 6.05], [3.814, 4.537, 5.791], [6.676, 9.07, 10.631], [7.971, 1.343, 7.252], [5.002, 1.686, 6.326], [2.759, 5.348, 6.753], [5.724, 2.92, 5.58], [2.205, 3.565, 12.512], [4.363, 9.829, 9.862], [4.848, 8.206, 16.591], [9.185, 5.012, 9.977], [1.022, 7.347, 17.771], [7.448, 3.324, 9.101], [8.971, 5.036, 11.569], [1.737, 1.59, 8.172], [3.487, 4.312, 14.793], [8.158, 5.497, 5.965], [0.932, 2.723, 5.852], [3.029, 6.828, 6.172], [10.183, 4.23, 12.261], [9.785, 8.045, 11.851], [9.995, 9.21, 8.856], [9.884, 8.482, 10.296], [0.693, 2.924, 12.151], [6.322, 9.556, 6.37], [4.019, 7.942, 6.788], [8.679, 4.283, 8.643], [5.165, 5.528, 10.142], [9.043, 6.584, 12.047], [1.177, 5.092, 6.652], [6.14, 9.698, 7.987], [0.122, 8.522, 5.807], [3.436, 9.56, 12.276], [4.744, 5.787, 8.65], [5.435, 4.437, 6.034], [9.903, 0.354, 8.905], [3.403, 4.521, 13.209], [5.652, 0.36, 5.709], [0.051, 3.935, 6.43], [0.102, 1.876, 13.223], [9.838, 3.474, 7.825], [6.618, 1.031, 9.789], [8.956, 8.503, 7.843], [1.828, 0.117, 10.335], [3.336, 0.043, 10.949], [7.045, 1.846, 8.351], [4.578, 7.365, 8.224], [5.369, 8.294, 5.956], [9.338, 4.465, 5.476], [7.029, 9.11, 12.258], [8.583, 6.984, 5.565], [2.973, 9.179, 6.697], [0.591, 2.341, 10.584], [1.333, 9.26, 6.654], [5.412, 1.902, 7.871], [4.0, 1.471, 11.3], [9.041, 8.372, 6.221], [6.637, 10.419, 13.081], [1.845, 1.586, 6.553], [6.303, 7.785, 12.792], [5.596, 4.886, 7.597], [6.551, 3.954, 13.231], [5.952, 10.051, 9.535], [3.397, 1.702, 6.143], [0.646, 8.126, 12.663], [3.217, 5.222, 8.336], [0.969, 8.95, 8.211], [6.674, 5.241, 5.336], [6.468, 7.757, 23.238], [6.49, 3.683, 18.049], [10.424, 6.018, 23.611], [4.937, 3.9, 12.625], [7.9, 9.695, 18.192], [3.947, 4.464, 17.996], [2.366, 9.514, 23.658], [5.171, 9.506, 23.608], [2.685, 4.259, 21.834], [10.465, 4.27, 21.648], [6.668, 9.418, 19.821], [8.667, 2.521, 15.952], [2.367, 6.008, 23.652], [7.94, 0.76, 21.847], [6.466, 0.757, 23.234], [7.612, 9.511, 23.664], [0.04, 4.277, 19.499], [10.471, 0.761, 21.651], [8.571, 9.43, 15.963], [10.417, 2.522, 23.602], [2.69, 0.759, 21.843], [3.95, 6.077, 20.004], [5.221, 7.751, 21.649], [7.943, 7.764, 21.853], [2.318, 10.328, 16.974], [4.065, 9.472, 20.012], [9.237, 2.538, 19.939], [5.214, 4.256, 21.642], [2.36, 2.513, 23.653], [5.354, 7.08, 15.592], [5.185, 0.595, 19.505], [3.843, 0.863, 17.997], [2.795, 2.698, 18.201], [10.473, 7.775, 21.658], [9.694, 6.535, 15.354], [7.937, 4.265, 21.841], [3.805, 6.008, 22.125], [7.608, 2.51, 23.653], [9.055, 6.014, 22.137], [1.217, 4.263, 23.231], [2.54, 6.064, 18.427], [5.22, 0.753, 21.647], [1.315, 10.026, 18.641], [5.17, 6.002, 23.603], [5.375, 7.857, 19.517], [9.294, 0.729, 18.001], [10.347, 7.564, 19.537], [10.103, 8.134, 16.336], [5.166, 2.509, 23.6], [9.426, 9.512, 20.0], [1.332, 2.455, 19.529], [1.223, 7.764, 23.241], [1.217, 0.763, 23.236], [8.998, 7.939, 18.059], [3.806, 9.51, 22.13], [7.613, 6.007, 23.662], [9.05, 2.514, 22.128], [9.294, 5.972, 20.039], [10.422, 9.522, 23.622], [3.801, 2.51, 22.123], [1.874, 1.711, 16.678], [6.755, 4.955, 14.44], [6.771, 0.994, 18.301], [8.159, 2.568, 17.873], [1.278, 5.996, 19.921], [6.463, 4.258, 23.23], [0.045, 0.771, 19.55], [9.059, 9.514, 22.142], [2.691, 7.762, 21.846], [5.409, 4.523, 19.496], [9.347, 4.206, 17.928], [6.423, 6.193, 19.321], [3.965, 7.501, 17.822], [8.666, 9.053, 12.538], [4.274, 2.532, 19.902], [8.696, 0.948, 14.292], [6.811, 2.422, 13.625], [1.458, 4.414, 17.823], [4.906, 1.226, 13.314], [5.26, 4.839, 16.093], [3.864, 9.307, 15.884], [2.493, 8.122, 13.865], [3.31, 6.096, 12.77], [1.156, 9.257, 15.61], [6.044, 8.802, 17.524], [7.467, 7.047, 14.553], [10.263, 4.316, 15.946], [5.245, 3.166, 10.324], [4.713, 7.369, 11.321]]}, "structure_after_r2SCAN": {"cell_angstrom": [10.5, 10.5, 29.0], "elements": "O Si O O O O O O Si Si O O O Si O O O Si O O Si O O O Si Si O Si Si Si Si O O O O O O Si Si O Si O Si O O O O O Si Si O O O Si O O O Si O O Si O Si O O Si Si O O O O O Hf O O O Hf O O O O O O O O O Hf O Hf O O O O O O O Hf O O O O O Hf O Hf O O O Hf O Hf Hf Hf O O O Hf O Hf Hf O O O Hf Hf O Hf O Hf O O Hf O O O Hf O Hf Hf Hf O Hf O O O O O La O O Ca Ca O La O O O Ca Ca Ca Ca", "tags": "11000011000111110101000110110001100010001001010111000100100101010110100021211122221122221212212211122111121222221212111121122122212211111212211111111111111111111", "positions_angstrom": [[7.366, 4.427, 11.9], [0.776, 1.188, 9.447], [7.84, 9.416, 5.804], [8.157, 5.403, 7.593], [1.144, 0.239, 6.05], [3.814, 4.537, 5.791], [6.52, 9.075, 10.574], [7.974, 1.353, 7.255], [5.002, 1.686, 6.326], [2.759, 5.348, 6.753], [5.724, 2.92, 5.58], [2.059, 3.671, 12.268], [4.267, 9.99, 9.725], [4.45, 8.503, 16.242], [9.166, 5.017, 9.976], [0.662, 7.638, 17.419], [7.448, 3.324, 9.101], [8.831, 5.075, 11.546], [1.737, 1.59, 8.172], [3.183, 4.381, 14.589], [8.158, 5.497, 5.965], [0.932, 2.723, 5.852], [3.029, 6.828, 6.172], [10.014, 4.268, 12.305], [9.634, 8.061, 11.816], [9.995, 9.21, 8.856], [9.856, 8.477, 10.277], [0.563, 2.992, 12.033], [6.322, 9.556, 6.37], [4.019, 7.942, 6.788], [8.679, 4.283, 8.643], [5.169, 5.544, 10.136], [8.858, 6.629, 11.973], [1.177, 5.092, 6.652], [6.14, 9.698, 7.987], [0.122, 8.522, 5.807], [3.406, 9.571, 12.142], [4.744, 5.787, 8.65], [5.435, 4.437, 6.034], [9.903, 0.354, 8.905], [3.208, 4.621, 13.004], [5.652, 0.36, 5.709], [0.051, 3.935, 6.43], [0.042, 1.9, 13.087], [9.838, 3.474, 7.825], [6.608, 1.05, 9.79], [8.956, 8.503, 7.843], [1.747, 0.217, 10.36], [3.281, 0.128, 10.88], [7.049, 1.856, 8.35], [4.578, 7.365, 8.224], [5.369, 8.294, 5.956], [9.338, 4.465, 5.476], [6.902, 9.157, 12.179], [8.583, 6.984, 5.565], [2.973, 9.179, 6.697], [0.434, 2.437, 10.469], [1.333, 9.26, 6.654], [5.412, 1.902, 7.871], [3.944, 1.525, 11.323], [9.041, 8.372, 6.221], [6.498, 10.489, 12.951], [1.845, 1.586, 6.553], [6.171, 7.849, 12.733], [5.596, 4.886, 7.597], [6.324, 4.062, 13.135], [5.876, 10.114, 9.491], [3.397, 1.702, 6.143], [0.463, 8.105, 12.671], [3.217, 5.222, 8.336], [0.969, 8.95, 8.211], [6.674, 5.241, 5.336], [6.081, 8.075, 22.848], [6.102, 3.934, 17.725], [10.037, 6.336, 23.221], [4.757, 4.087, 12.488], [7.558, 9.976, 17.789], [3.56, 4.784, 17.659], [1.979, 9.832, 23.268], [4.784, 9.824, 23.218], [2.298, 4.577, 21.444], [10.078, 4.588, 21.258], [6.267, 9.726, 19.393], [8.379, 2.778, 15.612], [1.98, 6.327, 23.262], [7.554, 1.078, 21.457], [6.08, 1.076, 22.844], [7.226, 9.829, 23.274], [-0.358, 4.585, 19.106], [10.084, 1.079, 21.261], [8.258, 9.684, 15.633], [10.03, 2.84, 23.212], [2.304, 1.077, 21.453], [3.57, 6.408, 19.633], [4.834, 8.069, 21.259], [7.556, 8.082, 21.463], [1.964, 10.632, 16.636], [3.689, 9.811, 19.615], [8.842, 2.844, 19.55], [4.827, 4.574, 21.252], [1.974, 2.832, 23.263], [4.711, 7.288, 15.234], [4.818, 0.92, 19.108], [3.499, 1.207, 17.593], [2.392, 3.01, 17.83], [10.086, 8.093, 21.268], [9.337, 6.755, 15.09], [7.55, 4.583, 21.451], [3.418, 6.326, 21.735], [7.221, 2.829, 23.263], [8.668, 6.332, 21.747], [0.83, 4.581, 22.841], [2.157, 6.375, 18.081], [4.833, 1.071, 21.256], [0.959, 10.313, 18.304], [4.783, 6.32, 23.213], [4.989, 8.166, 19.138], [8.934, 1.026, 17.626], [9.972, 7.871, 19.161], [9.8, 8.382, 15.974], [4.779, 2.827, 23.21], [9.032, 9.822, 19.614], [0.943, 2.761, 19.167], [0.836, 8.082, 22.851], [0.83, 1.081, 22.846], [8.653, 8.221, 17.679], [3.419, 9.828, 21.74], [7.226, 6.325, 23.272], [8.664, 2.832, 21.738], [8.908, 6.284, 19.648], [10.036, 9.84, 23.232], [3.414, 2.828, 21.733], [1.421, 1.987, 16.374], [6.522, 5.091, 14.335], [6.392, 1.256, 17.852], [7.802, 2.849, 17.491], [0.898, 6.297, 19.566], [6.076, 4.576, 22.84], [-0.322, 1.07, 19.166], [8.672, 9.832, 21.752], [2.304, 8.08, 21.456], [5.022, 4.826, 19.127], [8.966, 4.505, 17.538], [6.016, 6.497, 18.893], [3.52, 7.925, 17.495], [8.534, 9.128, 12.432], [3.876, 2.846, 19.528], [8.494, 1.113, 14.007], [6.494, 2.515, 13.521], [1.08, 4.72, 17.467], [4.697, 1.137, 13.378], [4.878, 5.017, 15.817], [3.61, 9.712, 15.524], [2.39, 8.202, 13.701], [3.126, 6.198, 12.581], [0.885, 9.488, 15.325], [5.771, 8.95, 17.069], [7.08, 7.216, 14.601], [9.91, 4.534, 15.531], [5.22, 3.163, 10.305], [4.625, 7.418, 11.202]]}, "run_times": ["melt and quench of 2 cells with the learned potential PET-MAD, 64 runs (161 atoms): 1,942 to 5,912 s each on 4 vCPUs (AMD EPYC, Intel Xeon).", "r²SCAN relaxation, 128 runs (161 atoms): 113 to 760 s each on 16 vCPUs (AMD EPYC, Intel Xeon).", "HSE06 single point, 4 runs (161 atoms): 579 to 783 s each on 16 vCPUs (AMD EPYC, Intel Xeon)."]}